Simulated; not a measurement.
{"formula": "Rb3Tl2S4", "space_group": "C2/c", "property": "plasma frequency and Fermi velocity", "method": {"name": "r²SCAN+rVV10", "program": "The DFT code and BoltzTraP2 26.3.1", "known_error": "In our tests on 28 metals, its plasma frequencies missed the measured ones by 13% in the median and were mostly too high, most of all in the magnets Fe and FeSn, at 1.7 and 2.6 times the measured."}, "notes": ["BoltzTraP2 interpolated the bands from 275 irreducible k-points. The sums over the Fermi surface are at 300 K, without spin–orbit coupling. The plasma frequency is Drude's, unscreened. All electrons are taken to have one mean free path λ, which isn't calculated. Correlations that make electrons heavier are left out."], "values": {"plasma_frequency_eV": 1.35, "rms_fermi_velocity_1e5_m_per_s": 2.45, "resistivity_times_mean_free_path_1e-16_ohm_m2": 70.7, "lowest_plasma_frequency_eV": 0.3, "highest_plasma_frequency_eV": 2.21, "resistivity_times_mean_free_path_along_best_axis_1e-16_ohm_m2": 26.8, "resistivity_times_mean_free_path_along_worst_axis_1e-16_ohm_m2": null}, "structure": {"cell": {"a": 13.811, "b": 11.193, "c": 7.708, "beta": 92.8}, "sites": [["Rb", "4e", 0, 0.1149, 0.25], ["Rb", "8f", 0.1219, 0.3698, 0.5688], ["Tl", "8f", 0.1956, 0.1212, 0.9121], ["S", "8f", 0.1188, 0.3251, 0.0207], ["S", "8f", 0.1593, 0.0731, 0.5819]], "relaxed_in": "r²SCAN+rVV10", "starting_structure": "a calculated one from the Alexandria database"}, "ground_state": {"method": "r²SCAN+rVV10", "program": "dft", "energy_above_hull_meV_per_atom": 67, "magnetic_order": "none"}, "notes_on_the_results": {"notes": ["The plasma frequency is 2.21 eV along c, 0.70 along b and 0.30 normal to the bc plane, with a root mean square of 1.35. On their own k-mesh, these sums have 0.38 states per eV and atom at the Fermi level.", "The resistivity times λ is 26.8 × 10⁻¹⁶ Ω m² along c, 233 along b and 1200 normal to the bc plane, with a harmonic mean of 70.7. A product of over 999 isn't given as a value, since it is only rough, and the k-mesh's noise can make it far too low."]}, "run_times": {"this_property": ["r²SCAN+rVV10 single point with band energies, 5 runs (18 atoms, 80 k-points): from 32 s (bands at 44 k-points) to 60 s (bands at 109 k-points) on 16 vCPUs (Intel Xeon), summing to 4.2 min.", "BoltzTraP2, band interpolation and Boltzmann transport, 3 runs (18 atoms, 4 bands): from 2 s (44 irreducible k-points) to 4 s (109 irreducible k-points) on 4 vCPUs (Intel Xeon), summing to 8 s.", "Together these used 67 vCPU-minutes."]}}